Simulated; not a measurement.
{"title": "On bare MgO(100), one Mg atom takes 1 CF₃COO", "sort": "removal by an acid", "process": "A model of a step in thermal atomic layer etching. Materials and reagents are varied systematically, so this pair needn't be a known or workable etch.", "surface": "bare MgO(100). The reacting atom is one of the top Mg atoms, chosen for its low coordination. It starts with 5 O as neighbours.", "notation": "Each energy is that of its equation's right side less the left, so it's negative where energy is released. What isn't in square brackets is a gas.", "series": [{"series": "On oxides, a metal atom takes 1 CF₃COO", "what_changes": "the surface", "here": "bare MgO(100)"}, {"series": "On the (100) face of a rock-salt oxide, a metal atom takes 1 CF₃COO", "what_changes": "the compound", "here": "MgO"}, {"series": "On bare MgO(100), one Mg atom takes 1 of an anionic ligand", "what_changes": "the ligand", "here": "CF₃COO"}, {"series": "On bare MgO(100), one Mg atom takes one CF₃COO after another", "what_changes": "their number", "here": 1}], "method": {"slab": "The slab was cut from the bulk crystal, with 3 planes, of which the lowest is held. Its back is bare and relaxed. For this record DFT relaxed all but the 32 held atoms of the slab's 96 (Mg₄₈O₄₈), in a periodic cell of 11.87 by 11.87 Å at 90° (1.41 nm²) that is 25 Å high.", "dft": "Plane-wave PAW DFT in our DFT code, with a cutoff of 570 eV (around which the plane waves fade out), the Γ point alone, Gaussian smearing of 0.02 eV and a dipole correction. Each gas is one molecule in a box, at the same cutoff. Structures were converged on r²SCAN+rVV10's own forces, to 0.03 eV/Å unless a doubt says otherwise, by our optimiser, in which a learned potential only chooses the next point. Each energy is then a single point with a search for lower electronic states, magnetic ones included. The values in HSE06-D3(BJ), rev-vdW-DF2, RPBE and ωB97M-V are such single points on r²SCAN+rVV10's structures, and not those methods' own minima or saddles. RPBE has no dispersion term, so can put a state that dispersion binds, as it does a large adsorbed molecule, far too high.", "search": "Each changed surface was searched with the potential PET-MAD-S 1.6, learned from r²SCAN without spin, with D3(BJ) added, in 432 relaxations from random starts, short hot dynamics, ligands placed anew, hops of anions and hops of protons. Only forms in which every ligand is whole and bonded to the reacting atom, and no other metal atom has moved by over 1.6 Å, were counted. Those counts include a deeper search, from new starts and with more moves of anions, for the surface with 1 CF₃COO on its Mg atom and 1 H on its O atoms. Molecules' shapes and spins were searched with the learned potential OrbMol-v2. DFT relaxed the lowest one or few of each, and its own lowest is given. A lower form may exist."}, "known_errors": ["This sort missed our check against whether acetylacetone etches oxide powders continuously, a little or not at all, which tests only an order. Over 9 cases, the energy of an atom's whole removal from one flat face in r²SCAN+rVV10 put 7 of 20 like pairs (35%) in the measured order, where the mark was 75% and chance gives 50%. So these energies alone don't tell which oxides an acid etches. No other acid was tested. Split afterwards, 4 of 6 pairs of one valence were right, but only 3 of the other 14. The likely reason is that these energies lack the entropy of the gas that is used up, and so favour a metal that takes more ligands.", "A search with twice the effort and another seed led DFT to a form of one of the changed surfaces over 0.1 eV lower in 11 of 46 repeated cases (by up to 1.33 eV). Those repeats were made without any deeper search. On halides, slabs with 1.5 to 2.1 times the atoms changed 12 cases' energies by 0.076 eV on average (2.1% of their mean size), and by at most 0.22. VASP, on the same structures and where it found the same total moments, changed 26 cases' energies by 0.035 eV on average (1.3% of their mean size), and by at most 0.18. A finer k-mesh changed 24 cases' energies by 0.007 eV on average (0.2% of their mean size), and by at most 0.08.", "With two or more ligands on the atom, one search alone can miss a far lower form. ", "Molecules and crystals passed our check of the changes between like cases, against measured or tabulated enthalpies, which include the vibrations that these energies lack. r²SCAN+rVV10's mean errors, with their shares of the enthalpies' mean size, were 0.17 eV (5%) for 19 sublimations of halides, 0.10 eV (9%) for 13 gaseous dimers and adducts, 0.31 eV (33%) for 9 gas reactions that each exchange two to four F for Cl (half of it from InF₃ alone) and 0.33 eV (35%) for 4 reactions that form gaseous acetylacetonates. In the first two groups its values mostly lie above the enthalpies. On r²SCAN+rVV10's structures the four shares were 4, 8, 50 and 52% in HSE06-D3(BJ); 11, 10, 39 and 46% in rev-vdW-DF2; 43, 42, 41 and 53% in RPBE; 4, 5, 35 and 24% in ωB97M-V.", "Energies are electronic ones, extrapolated to no smearing, with no zero-point, thermal or entropy terms and no spin–orbit coupling. They hold for this slab and coverage, and the slab's size wasn't varied for this case.", "These are differences between minima. No barrier was calculated, nor any decomposition of the ligands, and each gas is the one written molecule, though some would condense or form larger ones."], "values": [{"quantity": "energy to take up the last ligand from its acid", "definition": "[the starting surface] + CF₃COOH → [the surface with 1 CF₃COO on its Mg atom and 1 H on its O atoms]", "eV": {"r²SCAN+rVV10": -2.06, "HSE06-D3(BJ)": -1.97, "rev-vdW-DF2": -1.66, "RPBE": -0.7, "ωB97M-V": -2.0}, "agreement": "The 4 methods with dispersion agree on the sign, and span 0.40 eV, or 19% of r²SCAN+rVV10's value. RPBE, without dispersion, has the same sign as r²SCAN+rVV10."}], "states": {"about": "All of these are r²SCAN+rVV10's, unless a key names another method. An atom's number is its place in the cell, and a bonded neighbour is any atom within about 1.3 times the sum of the covalent radii. A slab's gap and edges are those of the whole thin slab at its k-points, surface states and underside included, so they aren't the material's own. The dipole is the whole cell's, and is positive where its positive end is on top. Numbers differ from state to state. Positions are those of the reacting atom, its ligands and their bonded neighbours, or of the atoms around a vacancy, with the vacuum along +z.", "each": [{"state": "the starting surface", "formula": "Mg₄₈O₄₈", "bonded_neighbours_Å": {"Mg74": "O58 2.08, O90 2.10, O89 2.10, O85 2.10, O86 2.10"}, "bonds_that_tie_it_to_the_surface_Å": {"Mg74": [2.08, 2.1, 2.1, 2.1, 2.1]}, "bader_charges_e": {"Mg74": 1.74}, "gap_eV": {"r²SCAN+rVV10": 4.09, "HSE06-D3(BJ)": 4.89}, "band_edges_from_the_vacuum_eV": {"r²SCAN+rVV10": {"highest_filled": -5.45, "lowest_empty": -1.36}, "HSE06-D3(BJ)": {"highest_filled": -6.1, "lowest_empty": -1.22}}, "dipole_e_Å": 0.0, "positions_Å": "O58 5.91 2.96 8.12; Mg74 5.91 2.96 10.20; O85 4.43 1.48 10.24; O86 4.43 4.44 10.24; O89 7.40 1.48 10.24; O90 7.40 4.44 10.24"}, {"state": "the surface with 1 CF₃COO on its Mg atom and 1 H on its O atoms", "formula": "Mg₄₈C₂HO₅₀F₃", "other_starts_relaxed_by_dft_lie_higher_by_eV": [0.0, 0.18, 0.34], "bonded_neighbours_Å": {"Mg74": "O89 2.01, O90 2.09, O97 2.13, O85 2.14, O58 2.17, O86 2.31", "H104": "O86 0.97"}, "bonds_that_tie_it_to_the_surface_Å": {"Mg74": [2.01, 2.09, 2.14, 2.17, 2.31]}, "ligands'_bonds_to_metal_atoms_Å": ["CF₃COO: O97–Mg74 2.13, O103–Mg70 2.13"], "rise_from_its_starting_place_Å": 0.12, "bader_charges_e": {"Mg74": 1.75, "O97": -1.32, "O103": -1.32, "sum over the ligands": -0.98}, "gap_eV": {"r²SCAN+rVV10": 4.17, "HSE06-D3(BJ)": 4.97}, "band_edges_from_the_vacuum_eV": {"r²SCAN+rVV10": {"highest_filled": -6.03, "lowest_empty": -1.86}, "HSE06-D3(BJ)": {"highest_filled": -6.73, "lowest_empty": -1.76}}, "dipole_e_Å": -0.47, "positions_Å": "O58 5.90 2.98 8.16; Mg69 2.94 -0.02 10.23; Mg70 2.83 2.88 10.32; Mg73 5.92 -0.02 10.23; Mg74 6.03 2.88 10.32; O85 4.43 1.46 10.19; O86 4.43 4.55 10.39; O89 7.44 1.45 10.21; O90 7.40 4.46 10.23; O97 5.55 2.90 12.39; C98 4.43 2.38 12.55; C99 4.43 0.91 13.06; F100 4.44 0.86 14.40; F101 3.35 0.21 12.64; F102 5.52 0.22 12.64; O103 3.31 2.90 12.39; H104 4.43 4.33 11.34"}, {"state": "CF₃COOH", "formula": "C₂HO₂F₃", "bonded_neighbours_Å": {"H1": "O2 0.97"}, "bader_charges_e": {"H1": 0.61, "O8": -1.18}}]}, "run_times": ["r²SCAN+rVV10 relaxation in our DFT code, with the learned potential PET-MAD choosing the steps, 5 runs (96 to 104 atoms): 31 to 207 s each on 16 vCPUs (AMD EPYC, Intel Xeon).", "r²SCAN+rVV10 single point in our DFT code, with a search for lower electronic states, 5 runs (96 to 104 atoms): 44 to 357 s each on 16 vCPUs (AMD EPYC, Intel Xeon).", "search for low forms with the learned potential PET-MAD and D3(BJ), 4 runs (97 to 104 atoms): 1,606 to 1,920 s each on 16 vCPUs (AMD EPYC).", "search for low forms with the learned potential PET-MAD and D3(BJ) (96 atoms): 1,757 s on 32 vCPUs (AMD EPYC).", "rev-vdW-DF2 single point in our DFT code, with a search for lower electronic states, 2 runs (96 to 104 atoms): 24 to 55 s each on 16 vCPUs (AMD EPYC).", "RPBE single point in our DFT code, with a search for lower electronic states, 2 runs (96 to 104 atoms): 19 to 66 s each on 16 vCPUs (AMD EPYC, Intel Xeon).", "HSE06-D3(BJ) single point in our DFT code, with a search for lower electronic states (96 atoms): 13 s on one H100.", "ωB97M-V single point in our DFT code, with a search for lower electronic states (96 atoms): 21 s on one H200.", "HSE06-D3(BJ) single point in our DFT code, with a search for lower electronic states (104 atoms): 235 s on 16 vCPUs (AMD EPYC).", "ωB97M-V single point in our DFT code, with a search for lower electronic states (104 atoms): 1,265 s on 16 vCPUs (Intel Xeon).", "search for a molecule's low forms with the learned potential OrbMol-v2 (8 atoms): 22 s on 8 vCPUs (AMD EPYC).", "r²SCAN+rVV10 relaxation of a molecule in our DFT code, with the learned potential OrbMol-v2 choosing the steps (8 atoms): 20 s on 16 vCPUs (AMD EPYC).", "r²SCAN+rVV10 single point of a molecule in our DFT code, with a search for lower electronic states (8 atoms): 38 s on 8 vCPUs (AMD EPYC).", "rev-vdW-DF2 single point of a molecule in our DFT code, with a search for lower electronic states (8 atoms): 27 s on 8 vCPUs (AMD EPYC).", "RPBE single point of a molecule in our DFT code, with a search for lower electronic states (8 atoms): 14 s on 8 vCPUs (AMD EPYC).", "HSE06-D3(BJ) single point of a molecule in our DFT code, with a search for lower electronic states (8 atoms): 15 s on one H200.", "ωB97M-V single point of a molecule in our DFT code, with a search for lower electronic states (8 atoms): 19 s on one H200."]}